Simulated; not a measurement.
{"formula": "CaGa2Te4", "space_group": "Cccm", "property": "band gap under pressure", "method": {"name": "r²SCAN+rVV10, from cells of slightly less and more volume with the shape and atoms relaxed, at 0 K", "program": "dft", "known_error": "In our tests of r²SCAN on nine mostly stiff crystals without moments, the gap's dE/d ln V was on average 1.0 eV from the measured one and its dE/dP 7 meV per GPa, though a soft crystal's error per GPa can be many times that."}, "notes": ["The slopes leave out spin–orbit coupling, which can change them.", "The remaining notes are on the crystal's structure and ground state.", "Without spin–orbit coupling, a narrow gap in r²SCAN+rVV10 of a compound of Sb, Te, Hg or Tl can be too wide as well as too narrow."], "values": {"gap_slope_with_pressure_meV_per_GPa": -77.5, "gap_slope_with_log_volume_eV": 2.37, "least_direct_gap_slope_with_log_volume_eV": 1.21, "hydrostatic_bulk_modulus_GPa": 30.6}, "structure": {"cell": {"a": 6.717, "b": 11.368, "c": 11.401}, "sites": [["Ca", "4a", 0, 0, 0.25], ["Ga", "8l", 0.0018, 0.2611, 0], ["Te", "8k", 0.25, 0.25, 0.1786], ["Te", "8l", 0.2323, 0.9277, 0]], "relaxed_in": "r²SCAN+rVV10", "starting_structure": "a calculated one, made by putting other elements into a structure from the Materials Project or the Crystallography Open Database and relaxing it with the learned potential PET-OMat"}, "ground_state": {"method": "r²SCAN+rVV10", "program": "dft", "energy_above_hull_meV_per_atom": 22, "band_gap_eV": 0.53, "band_gap_with_spin_orbit_eV": 0.44, "magnetic_order": "none"}, "notes_on_the_results": {"notes": ["With 2% less and more volume (steps of 0.02 in ln V), and the shape and atoms relaxed, the pressure changes by +0.64 and −0.58 GPa, which is a bulk modulus of 30.6 GPa. Each 1% of volume changes a by 0.23%, b by 0.39% and c by 0.38%.", "The r²SCAN+rVV10 gap changes by −47 meV when squeezed and by +47 meV when stretched, so dE/d ln V is 2.37 eV and dE/dP is −77.5 meV per GPa.", "The least direct gap changes by −23 meV when squeezed and by +26 meV when stretched, so its dE/d ln V is 1.21 eV and its dE/dP is −39.6 meV per GPa."]}, "run_times": {"this_property": ["r²SCAN+rVV10 relaxation in a fixed cell, 6 runs (14 atoms, 108 k-points): from 14 s (2 steps) to 24 s (4 steps) on 16 vCPUs (AMD EPYC), summing to 1.7 min.", "r²SCAN+rVV10 single point with band energies, 3 runs (14 atoms, 48 k-points, bands at 24 k-points): 8 to 12 s each on 16 vCPUs (AMD EPYC), summing to 31 s.", "Together these used 36 vCPU-minutes."]}}